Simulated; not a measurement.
{"formula": "Rb2HgV2O7", "space_group": "R-3m", "property": "refractive index and optical absorption", "method": {"name": "r²SCAN by independent particles, moved to HSE06's gap, without excitons, local fields, phonons or spin–orbit coupling", "program": "dft", "known_error": "In our tests on 54 crystals with direct gaps over 1.2 eV, it missed the refractive index measured below the gap by 3% on average, while Abbe numbers were about a quarter too high, and absorption near the edge was often only half the measured."}, "notes": ["If p, d or f levels of Hg form a band edge, spin–orbit coupling mixes them, which can brighten a weak or forbidden transition, though not one that parity forbids, and can shrink the spread between polarisations.", "The onsets share the error of HSE06's gap. In our tests on 35 oxides of early transition metals to which it gave over 4 eV, HSE06's gap was always wider than the measured one, mostly an edge of absorption, by 1.0 eV on average.", "The remaining notes are on the crystal's structure and ground state.", "In a chromate or an alkali metal's vanadate, the gap in r²SCAN can be too wide, as four were by 15 to 23% in our tests."], "caution": "Some of these results are doubtful; see the notes after them.", "values": {"refractive_index_at_long_wavelengths": 1.83, "electronic_permittivity": 3.33, "refractive_index_at_589_nm": 1.87, "refractive_index_at_589_nm_by_polarisation": {"across c": 1.9, "along c": 1.82}, "birefringence_at_long_wavelengths": 0.08, "birefringence_at_589_nm": 0.085, "abbe_number": 24, "onset_of_direct_absorption_at_1_per_μm_eV": 4.89, "onset_above_band_gap_eV": 0.34, "onset_of_direct_absorption_at_10_per_μm_eV": 5.1, "direct_absorption_at_589_nm_per_μm": 0, "efficiency_of_an_ideal_solar_cell_0.5_μm_thick_by_direct_absorption_percent": 0.0}, "structure": {"cell": {"a": 6.07, "c": 22.208}, "sites": [["Rb", "6c", 0, 0, 0.2645], ["Hg", "3a", 0, 0, 0], ["V", "6c", 0, 0, 0.4196], ["O", "3b", 0, 0, 0.5], ["O", "18h", 0.1507, 0.8493, 0.6062]], "relaxed_in": "r²SCAN", "starting_structure": "a calculated one from the Alexandria database"}, "ground_state": {"method": "r²SCAN", "program": "dft", "energy_above_hull_meV_per_atom": 57, "magnetic_order": "none"}, "notes_on_the_results": {"notes": ["Every transition is moved up by 1.15 eV, which makes the least direct gap 4.69 eV, as in HSE06. The band gap in HSE06 is 4.55 eV, and without phonons nothing is absorbed between the two.", "The transition across r²SCAN's least direct gap, at Γ, is forbidden or nearly so: its Kane energy 2|p|²/m is under 0.01 eV. The first transition at that point whose mean Kane energy is 1 eV or more lies 0.92 eV higher.", "Some polarisation reaches 1 per μm at 4.86 eV, and at 5.06 eV all of them do, a spread of 0.20 eV. By axis, it is first reached at 4.86 eV across c and 5.06 eV along c.", "Up to 12 eV, the mean ε₂, smoothed by 0.1 eV, has peaks of 5.1 at 6.0 eV, 6.5 at 7.5 eV, 2.1 at 8.8 eV and 2.3 at 10.0 eV.", "Spin–orbit coupling, which is left out, narrows the least direct gap by 0.07 eV, and may move the onsets by as much."]}, "run_times": {"this_property": ["HSE06 single point with band energies (12 atoms, 25 k-points, bands at 3 k-points): 16 s on 16 vCPUs (Intel Xeon).", "r²SCAN single point with independent-particle optics (12 atoms, 108 k-points, 109 bands, k·p interpolation between the k-points): 68 s on 4 vCPUs (Intel Xeon).", "r²SCAN single point with independent-particle optics (12 atoms, 108 k-points, 1 k-point for the optics, 35 empty bands): 20 s on 4 vCPUs (Intel Xeon).", "Together these used 10 vCPU-minutes."]}}